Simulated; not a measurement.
{"formula": "Sc4Ru2CuSn", "space_group": "R-3m", "property": "optical response and colour of a metal", "method": {"name": "r²SCAN", "program": "dft", "known_error": "In our tests on 21 metals, its reflectance near 633 nm missed the measured one by 4 percentage points in the median, but by 19 to 28 in copper, TiN and AuAl₂, and in an earlier test by 38 in VN."}, "notes": ["The spectrum is that of independent particles, without local fields or spin–orbit coupling. The free electrons' damping isn't calculated, but taken as 0.1 eV. The transitions between bands are smeared by 0.1 eV, and their lifetimes, which would smooth peaks and dips, are left out.", "A reflectance is a flat surface's at normal incidence, and the colour is that of its mirror reflection in daylight. They and ε are means over polarisations. The film is free-standing and has that mean ε, and the sunlight is AM1.5G. The sphere is far smaller than the wavelength, and a value for a range is a mean over photon energy. The dip is the lowest clear local minimum from 390 to 750 nm, and its place is only rough.", "The lowest plasmon is taken as the first energy at which ε₁ rises through zero with an ε₂ under 2, or under 5 if that zero is sharp. The strongest peak of energy loss can lie far higher. Over 8 eV ε₁ often grazes zero, so the plasmon can be many eV wide, and another zero could have counted. Its energy hasn't been tested against measurement."], "values": {"unscreened_plasma_energy_of_free_electrons_eV": 3.63, "polarisation_of_plasmon_and_onset": "none, as they are those of the mean ε", "lowest_plasmon_eV": 13.63, "interband_onset_eV": null, "reflectance_percent": {"450 nm": 44, "550 nm": 43, "633 nm": 43, "650 nm": 42}, "permittivity_at_633_nm": {"ε1": 3.6, "ε2": 13}, "dip_in_reflectance": {"wavelength_nm": 420, "reflectance_percent": 42}, "interband_ε2": {"0.5 eV": 74, "0.75 eV": 45, "1 eV": 37, "1.25 eV": 24, "1.5 eV": 15, "2 eV": 13, "3 eV": 13, "5 eV": 9.7}, "colour_CIELAB": {"L*": 72, "a*": -2, "b*": -1, "C*": 3}, "sunlight_absorbed_by_an_opaque_piece_percent": 45, "daylight_through_a_10_nm_film_percent": 31, "width_of_hyperbolic_range_eV": 0.0, "absorption_of_a_small_sphere_in_water_um2_per_um3": {"400 to 700 nm": 15, "700 to 1350 nm": 7.7}, "mean_interband_ε2_from_800_to_2500_nm": 36}, "structure": {"cell": {"a": 4.649, "c": 22.855}, "sites": [["Sc", "6c", 0, 0, 0.1178], ["Sc", "6c", 0, 0, 0.3694], ["Ru", "6c", 0, 0, 0.2488], ["Cu", "3a", 0, 0, 0], ["Sn", "3b", 0, 0, 0.5]], "relaxed_in": "r²SCAN", "starting_structure": "a calculated one from the Alexandria database"}, "ground_state": {"method": "r²SCAN", "program": "dft", "energy_above_hull_meV_per_atom": 82, "magnetic_order": "none"}, "notes_on_the_results": {"notes": ["The mean ε₁ first rises through zero at 1.72 eV, but with an ε₂ of 11 that is too damped to count as a plasmon. The lowest zero that is sharp, or has little loss, is the plasmon at 13.63 eV.", "Up to 8 eV, the mean ε₂ of the transitions between bands has local peaks of 17 at 2.5 eV and 16 at 3.6 eV. It is already over 1 at 0.3 eV, the lowest energy that is looked at, so no onset is given. A clear window, in which it stays under 1 just above the plasmon, is looked for only where the plasmon lies under 5 eV.", "At 633 nm, depending on the polarisation, it reflects 44% across c and 41% along c, a contrast of 3 points.", "Between 0.5 and 5 eV, a small sphere of it in water absorbs with its most prominent peak at 1.68 eV, where its cross-section for each volume is 15 μm² per μm³ and ε is −1.8 + 10i for the polarisation that absorbs most. By 5 eV that cross-section has risen further, to 55. The sphere's plasmon needs ε₁ near −3.5 and a small ε₂.", "From 4.10 eV to 4.31 eV, ε₁ is negative for one polarisation and positive for another, and that is the widest of several such stretches. But to count as hyperbolic it has to be larger in size than ε₂ in both, and no such range is 0.05 eV wide. Within that stretch it comes nearest at 4.20 eV, where ε is 0.77 + 13i across c and −1.0 + 14i along c."]}, "run_times": {"this_property": ["r²SCAN single point with independent-particle optics (8 atoms, 500 k-points, 129 bands, k·p interpolation between the k-points): 63 s on 4 vCPUs (AMD EPYC)."]}}